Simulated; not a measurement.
{"material": "KTaO₃/Ca₀.₅Pb₀.₅SnO₃ on SrTiO₃(001)", "family": "junctions of perovskite oxides", "design": {"substrate": "SrTiO3", "face": "001", "first": "KTaO3", "second": "Ca0.5Pb0.5SnO3"}, "junction": "KTaO₃/Ca₀.₅Pb₀.₅SnO₃ on SrTiO₃(001)", "structure": "perovskite", "substrate": "SrTiO₃", "face": "(001)", "method": {"program": "dft", "version": "0.2.0 for most permittivities and relaxations of superlattices", "settings": "PAW at 520 eV. Each layer is relaxed in r²SCAN as a strained bulk crystal. Its band edges are those of a dielectric-dependent hybrid, which is PBE0 with its share of exact exchange set once to the inverse of the layer's electronic permittivity in r²SCAN. r²SCAN adds the shifts from a finer k-mesh and from spin–orbit coupling. The potentials at the atoms of an r²SCAN superlattice line up the two layers, whose middles are held while the interfaces relax, and the barriers are the mean of its two interfaces'."}, "check_against_measurements": {"summary": "The barrier for holes was compared with five measured junctions (Schafranek et al., 2011; Treske et al., 2015; Baniecki et al., 2017; Kim et al., 2019; Hoffmann et al., 2026), which are too few for a verdict. Two of the five are photoemission values that their authors think 0.3 and 0.4 eV too small, and two more junctions were left out since laboratories disagree. Its mean error was 0.58 eV in a value, more than the measured values' mean size of 0.34 eV, and 0.43 eV in a change between two junctions, which beats predicting no change (0.73 eV) only through one of the five. Two barriers calculated as 1.1 eV were measured as 0.16 and 0.30 eV, and one calculated as −0.54 eV as 0.15 eV. HSE06, which hadn't been chosen beforehand, did better on the same five, with 0.37 eV in a value and 0.16 eV in a change. The barrier for electrons did worse than predicting no change, with a mean error of 1.2 eV on six junctions, whose values were derived from valence offsets and gaps, or from tunnelling fits that their authors call underestimates (Kim et al., 2017 and 2019; Cho et al., 2021). Alloys and the gaps are unchecked.", "properties": {"barrier for holes": {"bar": "missed, with too few cases, an error in a change of 0.43 eV, against a bar of 0.35 and 0.73 for predicting no change, and an error in a value of 0.58 eV, against a bar of 0.17", "least_change_taken_as_resolved": "0.75 eV"}}, "failed": {"barrier for electrons": "an error in a change of 0.83 eV, against a bar of 0.13 and 0.27 for predicting no change"}}, "warnings": "An alloy is one small ordered cell, the interfaces are undoped, and the atoms don't vibrate. Whether a layer could be grown, or would relax its strain, separate or take another structure, is untested. Each bulk layer keeps a centre of inversion, so a ferroelectric is calculated unpolarised. The superlattice's free planes can polarise. In five junctions with a titanate, barring their moves in the plane changed the r²SCAN line-up by up to 0.05 eV. Relaxed in the DFT code's r²SCAN, eleven alloys' lattice constants lay from 0.1% below to 0.8% above the interpolated ones, so an alloy's strains can be out by that much. Two B cations in equal amounts are in rock-salt order, whose gap may be far from a random alloy's. The layers share an AO plane at one interface and a BO₂ plane at the other, and the barriers are the mean of the two. Those planes leave no charge even where the cations' valences differ, so any electron gas is left out.", "definitions": "The barrier for electrons is the second layer's conduction edge less the first's, and that for holes is the first's valence edge less the second's. Of the four methods, the last is the result, and the only one that the check against measurements speaks of. The substrate only sets the lattice in the plane. Strain is positive under tension, against a lattice that in an alloy is interpolated linearly between calculated ones.", "barriers_from_the_first_layer_into_the_second_eV": {"r²SCAN": {"electrons": 0.689, "holes": -0.925}, "HSE06": {"electrons": 0.59, "holes": -1.125}, "dielectric-dependent hybrid": {"electrons": 0.59, "holes": -1.057}, "that hybrid with spin–orbit coupling": {"electrons": 0.725, "holes": -1.065}}, "calculated_alignment": "staggered (type II)", "layers": [{"material": "KTaO₃", "is_an_ordered_model_of_an_alloy": false, "strains_along_the_cell_vectors_in_the_plane_percent": [-2.11, -2.11], "principal_strains_in_the_plane_percent": [-2.11, -2.11], "strain_along_the_growth_percent": 0.8, "mean_bonds_A": {"Ta–O": 1.972}, "mean_B_O_B_angles_degrees": {"in the plane": 179.8, "across the plane": 180.0}, "electronic_permittivity_r2scan": 4.86, "share_of_exact_exchange": 0.206, "orbitals_of_the_edges_r2scan": {"valence": {"O 2p": 0.999}, "conduction": {"Ta 5d": 1.0}}, "gap_eV": {"r²SCAN": 2.68, "HSE06": 3.64, "dielectric-dependent hybrid": 3.999, "that hybrid with spin–orbit coupling": 3.854}, "structure_before_relaxing_A": {"symbols": ["O", "O", "O", "O", "O", "O", "O", "O", "O", "O", "O", "O", "Ta", "Ta", "Ta", "Ta", "K", "K", "K", "K"], "cell": [[5.524, 0.0, 0.0], [0.0, 5.524, 0.0], [0.0, 0.0, 8.082705]], "positions": [[1.2429, 1.5191, -0.202078], [4.0049, 1.2429, 0.202078], [1.5191, 4.2811, -0.202078], [4.2811, 4.0049, 0.202078], [0.276186, 0.0, 2.020676], [2.485814, 2.762, 2.020676], [1.2429, 1.5191, 4.24343], [4.0049, 1.2429, 3.839274], [1.5191, 4.2811, 4.24343], [4.2811, 4.0049, 3.839274], [-0.276186, 0.0, 6.062029], [3.038186, 2.762, 6.062029], [0.0, 0.0, 0.0], [2.762, 2.762, 0.0], [0.0, 0.0, 4.041352], [2.762, 2.762, 4.041352], [2.762, 0.0, 2.020676], [0.0, 2.762, 2.020676], [2.762, 0.0, 6.062029], [0.0, 2.762, 6.062029]]}, "structure_after_relaxing_A": {"symbols": ["O", "O", "O", "O", "O", "O", "O", "O", "O", "O", "O", "O", "Ta", "Ta", "Ta", "Ta", "K", "K", "K", "K"], "cell": [[5.524, 0.0, 0.0], [0.0, 5.524, 0.0], [0.0, 0.0, 8.043456]], "positions": [[1.378832, 1.383162, 8.042561], [4.140832, 1.378838, 0.000896], [1.383168, 4.145162, 8.042561], [4.145168, 4.140838, 0.000896], [0.00083, 0.000186, 2.010864], [2.76117, 2.762186, 2.010864], [1.378832, 1.383162, 4.022624], [4.140832, 1.378838, 4.020832], [1.383168, 4.145162, 4.022624], [4.145168, 4.140838, 4.020832], [5.52317, -0.000186, 6.032592], [2.76283, 2.761814, 6.032592], [0.0, 0.0, -0.0], [2.762, 2.762, -0.0], [0.0, 0.0, 4.021728], [2.762, 2.762, 4.021728], [2.761977, -3e-06, 2.010864], [2.3e-05, 2.761997, 2.010864], [2.762023, 3e-06, 6.032592], [-2.3e-05, 2.762003, 6.032592]]}}, {"material": "Ca₀.₅Pb₀.₅SnO₃", "is_an_ordered_model_of_an_alloy": true, "strains_along_the_cell_vectors_in_the_plane_percent": [-2.68, -2.68], "principal_strains_in_the_plane_percent": [-2.68, -2.68], "strain_along_the_growth_percent": 2.73, "mean_bonds_A": {"Sn–O": 2.05}, "mean_B_O_B_angles_degrees": {"in the plane": 150.2, "across the plane": 156.4}, "electronic_permittivity_r2scan": 4.67, "share_of_exact_exchange": 0.214, "orbitals_of_the_edges_r2scan": {"valence": {"O 2s": 0.007, "O 2p": 0.673, "Sn 5p": 0.01, "Pb 6s": 0.303, "Pb 6p": 0.006}, "conduction": {"O 2s": 0.153, "O 2p": 0.256, "Sn 5s": 0.509, "Ca 4s": 0.026, "Pb 6s": 0.05}}, "gap_eV": {"r²SCAN": 2.443, "HSE06": 3.106, "dielectric-dependent hybrid": 3.533, "that hybrid with spin–orbit coupling": 3.514}, "structure_before_relaxing_A": {"symbols": ["O", "O", "O", "O", "O", "O", "O", "O", "O", "O", "O", "O", "Sn", "Sn", "Sn", "Sn", "Ca", "Pb", "Ca", "Pb"], "cell": [[5.524, 0.0, 0.0], [0.0, 5.524, 0.0], [0.0, 0.0, 8.158804]], "positions": [[1.2429, 1.5191, -0.203972], [4.0049, 1.2429, 0.203972], [1.5191, 4.2811, -0.203972], [4.2811, 4.0049, 0.203972], [0.276197, 0.0, 2.039701], [2.485803, 2.762, 2.039701], [1.2429, 1.5191, 4.283374], [4.0049, 1.2429, 3.87543], [1.5191, 4.2811, 4.283374], [4.2811, 4.0049, 3.87543], [-0.276197, 0.0, 6.119103], [3.038197, 2.762, 6.119103], [0.0, 0.0, 0.0], [2.762, 2.762, 0.0], [0.0, 0.0, 4.079402], [2.762, 2.762, 4.079402], [2.762, 0.0, 2.039701], [0.0, 2.762, 2.039701], [2.762, 0.0, 6.119103], [0.0, 2.762, 6.119103]]}, "structure_after_relaxing_A": {"symbols": ["O", "O", "O", "O", "O", "O", "O", "O", "O", "O", "O", "O", "Sn", "Sn", "Sn", "Sn", "Ca", "Pb", "Ca", "Pb"], "cell": [[5.524, 0.0, 0.0], [0.0, 5.524, 0.0], [0.0, 0.0, 8.246404]], "positions": [[1.119544, 1.637755, 7.959449], [3.819202, 1.064429, 0.355692], [1.704798, 4.459571, 7.890712], [4.404456, 3.886245, 0.286954], [0.461019, -0.030329, 2.061601], [2.415199, 2.960465, 2.061601], [1.119544, 1.637755, 4.410156], [3.819202, 1.064429, 3.76751], [1.704798, 4.459571, 4.478894], [4.404456, 3.886245, 3.836248], [5.062981, 0.030329, 6.184803], [3.108801, 2.563535, 6.184803], [-0.0, -0.0, 0.0], [2.762, 2.762, 0.0], [-0.0, -0.0, 4.123202], [2.762, 2.762, 4.123202], [2.797158, -0.202696, 2.061601], [-0.016722, 2.631169, 2.061601], [2.726842, 0.202696, 6.184803], [0.016722, 2.892831, 6.184803]]}}], "superlattice": {"thicknesses_A": {"Ca₀.₅Pb₀.₅SnO₃": 22.7, "KTaO₃": 26.1}, "atoms_held": [1, 3, 6, 8, 11, 14, 17, 20, 23, 26, 29, 31, 34, 36, 39, 42, 45, 48, 51, 53, 56, 59, 63, 66, 70, 73, 76, 79, 82, 85, 89, 92, 95, 98, 102, 105, 108, 111, 115, 118], "structure_before_relaxing_A": {"symbols": ["O", "O", "O", "O", "O", "O", "O", "O", "O", "O", "O", "O", "O", "O", "O", "O", "O", "O", "O", "O", "O", "O", "O", "O", "O", "O", "O", "O", "O", "O", "O", "O", "O", "Sn", "Sn", "Sn", "Sn", "Sn", "Sn", "Sn", "Sn", "Sn", "Sn", "Sn", "Ca", "Ca", "Ca", "Pb", "Pb", "Pb", "Ca", "Ca", "Pb", "Pb", "Pb", "O", "O", "O", "O", "O", "O", "O", "O", "O", "O", "O", "O", "O", "O", "O", "O", "O", "O", "O", "O", "O", "O", "O", "O", "O", "O", "O", "O", "O", "O", "O", "O", "O", "O", "O", "O", "O", "O", "O", "Ta", "Ta", "Ta", "Ta", "Ta", "Ta", "Ta", "Ta", "Ta", "Ta", "Ta", "Ta", "Ta", "K", "K", "K", "K", "K", "K", "K", "K", "K", "K", "K", "K", "K"], "cell": [[5.524, 0.0, 0.0], [0.0, 5.524, 0.0], [0.0, 0.0, 48.818843]], "positions": [[1.119544, 1.637755, 48.531888], [1.119544, 1.637755, 7.959449], [1.119544, 1.637755, 16.205853], [3.819202, 1.064429, 8.602096], [3.819202, 1.064429, 16.8485], [1.704798, 4.459571, 48.463151], [1.704798, 4.459571, 7.890712], [1.704798, 4.459571, 16.137116], [4.404456, 3.886245, 8.533358], [4.404456, 3.886245, 16.779762], [0.461019, 5.493671, 2.061601], [0.461019, 5.493671, 10.308005], [0.461019, 5.493671, 18.554409], [2.415199, 2.960465, 2.061601], [2.415199, 2.960465, 10.308005], [2.415199, 2.960465, 18.554409], [1.119544, 1.637755, 4.410156], [1.119544, 1.637755, 12.65656], [1.119544, 1.637755, 20.902964], [3.819202, 1.064429, 3.76751], [3.819202, 1.064429, 12.013914], [3.819202, 1.064429, 20.260318], [1.704798, 4.459571, 4.478894], [1.704798, 4.459571, 12.725298], [1.704798, 4.459571, 20.971702], [4.404456, 3.886245, 3.836248], [4.404456, 3.886245, 12.082652], [4.404456, 3.886245, 20.329056], [5.062981, 0.030329, 6.184803], [5.062981, 0.030329, 14.431207], [3.108801, 2.563535, 6.184803], [3.108801, 2.563535, 14.431207], [3.108801, 2.563535, 22.677611], [0.0, 0.0, 0.0], [0.0, 0.0, 8.246404], [0.0, 0.0, 16.492808], [2.762, 2.762, 8.246404], [2.762, 2.762, 16.492808], [0.0, 0.0, 4.123202], [0.0, 0.0, 12.369606], [0.0, 0.0, 20.61601], [2.762, 2.762, 4.123202], [2.762, 2.762, 12.369606], [2.762, 2.762, 20.61601], [2.797158, 5.321304, 2.061601], [2.797158, 5.321304, 10.308005], [2.797158, 5.321304, 18.554409], [5.507278, 2.631169, 2.061601], [5.507278, 2.631169, 10.308005], [5.507278, 2.631169, 18.554409], [2.726842, 0.202696, 6.184803], [2.726842, 0.202696, 14.431207], [0.016722, 2.892831, 6.184803], [0.016722, 2.892831, 14.431207], [0.016722, 2.892831, 22.677611], [1.378832, 1.383162, 24.68758], [1.378832, 1.383162, 32.731036], [1.378832, 1.383162, 40.774492], [4.140832, 1.378838, 24.689371], [4.140832, 1.378838, 32.732827], [4.140832, 1.378838, 40.776283], [4.140832, 1.378838, 0.000896], [1.383168, 4.145162, 24.68758], [1.383168, 4.145162, 32.731036], [1.383168, 4.145162, 40.774492], [4.145168, 4.140838, 24.689371], [4.145168, 4.140838, 32.732827], [4.145168, 4.140838, 40.776283], [4.145168, 4.140838, 0.000896], [0.00083, 0.000186, 26.699339], [0.00083, 0.000186, 34.742795], [0.00083, 0.000186, 42.786251], [2.76117, 2.762186, 26.699339], [2.76117, 2.762186, 34.742795], [2.76117, 2.762186, 42.786251], [1.378832, 1.383162, 28.711099], [1.378832, 1.383162, 36.754555], [1.378832, 1.383162, 44.798011], [4.140832, 1.378838, 28.709307], [4.140832, 1.378838, 36.752763], [4.140832, 1.378838, 44.796219], [1.383168, 4.145162, 28.711099], [1.383168, 4.145162, 36.754555], [1.383168, 4.145162, 44.798011], [4.145168, 4.140838, 28.709307], [4.145168, 4.140838, 36.752763], [4.145168, 4.140838, 44.796219], [5.52317, 5.523814, 22.677611], [5.52317, 5.523814, 30.721067], [5.52317, 5.523814, 38.764523], [5.52317, 5.523814, 46.807979], [2.76283, 2.761814, 30.721067], [2.76283, 2.761814, 38.764523], [2.76283, 2.761814, 46.807979], [0.0, 0.0, 24.688475], [0.0, 0.0, 32.731931], [0.0, 0.0, 40.775387], [2.762, 2.762, 24.688475], [2.762, 2.762, 32.731931], [2.762, 2.762, 40.775387], [2.762, 2.762, -0.0], [0.0, 0.0, 28.710203], [0.0, 0.0, 36.753659], [0.0, 0.0, 44.797115], [2.762, 2.762, 28.710203], [2.762, 2.762, 36.753659], [2.762, 2.762, 44.797115], [2.761977, 5.523997, 26.699339], [2.761977, 5.523997, 34.742795], [2.761977, 5.523997, 42.786251], [2.3e-05, 2.761997, 26.699339], [2.3e-05, 2.761997, 34.742795], [2.3e-05, 2.761997, 42.786251], [2.762023, 3e-06, 22.677611], [2.762023, 3e-06, 30.721067], [2.762023, 3e-06, 38.764523], [2.762023, 3e-06, 46.807979], [5.523977, 2.762003, 30.721067], [5.523977, 2.762003, 38.764523], [5.523977, 2.762003, 46.807979]]}, "structure_after_relaxing_A": {"symbols": ["O", "O", "O", "O", "O", "O", "O", "O", "O", "O", "O", "O", "O", "O", "O", "O", "O", "O", "O", "O", "O", "O", "O", "O", "O", "O", "O", "O", "O", "O", "O", "O", "O", "Sn", "Sn", "Sn", "Sn", "Sn", "Sn", "Sn", "Sn", "Sn", "Sn", "Sn", "Ca", "Ca", "Ca", "Pb", "Pb", "Pb", "Ca", "Ca", "Pb", "Pb", "Pb", "O", "O", "O", "O", "O", "O", "O", "O", "O", "O", "O", "O", "O", "O", "O", "O", "O", "O", "O", "O", "O", "O", "O", "O", "O", "O", "O", "O", "O", "O", "O", "O", "O", "O", "O", "O", "O", "O", "O", "Ta", "Ta", "Ta", "Ta", "Ta", "Ta", "Ta", "Ta", "Ta", "Ta", "Ta", "Ta", "Ta", "K", "K", "K", "K", "K", "K", "K", "K", "K", "K", "K", "K", "K"], "cell": [[5.524, 0.0, 0.0], [0.0, 5.524, 0.0], [0.0, 0.0, 48.818843]], "positions": [[1.210209, 1.594161, 48.791992], [1.119544, 1.637755, 7.959449], [1.091025, 1.65872, 16.249235], [3.819202, 1.064429, 8.602096], [3.785039, 1.041098, 16.813747], [1.620889, 4.332818, 48.780288], [1.704798, 4.459571, 7.890712], [1.705639, 4.474763, 16.162297], [4.404456, 3.886245, 8.533358], [4.425224, 3.856335, 16.708644], [0.358483, 5.46583, 2.093541], [0.461019, 5.493671, 10.308005], [0.367804, 5.505877, 18.525836], [2.515194, 2.932757, 2.055293], [2.415199, 2.960465, 10.308005], [2.485394, 2.938597, 18.532312], [1.074894, 1.675894, 4.338482], [1.119544, 1.637755, 12.65656], [1.055732, 1.679764, 20.775027], [3.780803, 1.04249, 3.783795], [3.819202, 1.064429, 12.013914], [3.83187, 1.047237, 20.272045], [1.704745, 4.47933, 4.450818], [1.704798, 4.459571, 12.725298], [1.668157, 4.40575, 20.706041], [4.427993, 3.849933, 3.920922], [4.404456, 3.886245, 12.082652], [4.449799, 3.812096, 20.578848], [5.070855, 0.050191, 6.191565], [5.062981, 0.030329, 14.431207], [3.087475, 2.554637, 6.184714], [3.108801, 2.563535, 14.431207], [2.898668, 2.719099, 22.730536], [-0.001675, -0.002614, 0.0209], [0.0, 0.0, 8.246404], [-0.026042, 0.002048, 16.473099], [2.762, 2.762, 8.246404], [2.764536, 2.762153, 16.479178], [-0.026415, 0.006984, 4.138323], [0.0, 0.0, 12.369606], [0.008277, -0.016103, 20.592463], [2.757488, 2.764857, 4.125402], [2.762, 2.762, 12.369606], [2.752928, 2.728597, 20.603543], [2.727996, 5.361576, 2.031157], [2.797158, 5.321304, 10.308005], [2.714874, 5.342088, 18.534941], [5.522683, 2.690282, 2.072308], [5.507278, 2.631169, 10.308005], [5.52753, 2.647595, 18.551778], [2.730709, 0.192387, 6.185448], [2.726842, 0.202696, 14.431207], [0.008127, 2.889735, 6.179166], [0.016722, 2.892831, 14.431207], [0.010309, 2.823091, 22.590571], [1.409947, 1.377319, 24.705107], [1.378832, 1.383162, 32.731036], [1.384789, 1.384679, 40.768417], [4.179036, 1.413945, 24.789155], [4.140832, 1.378838, 32.732827], [4.143045, 1.386038, 40.779488], [3.890685, 1.17833, 0.318719], [1.379321, 4.13756, 24.673383], [1.383168, 4.145162, 32.731036], [1.383436, 4.143047, 40.765434], [4.139675, 4.170373, 24.765802], [4.145168, 4.140838, 32.732827], [4.14178, 4.144296, 40.776441], [4.297876, 3.937166, 0.180468], [0.036728, -0.001366, 26.72531], [0.00083, 0.000186, 34.742795], [0.018319, 8.3e-05, 42.776805], [2.746072, 2.775379, 26.724139], [2.76117, 2.762186, 34.742795], [2.747224, 2.771622, 42.784164], [1.387078, 1.387243, 28.735533], [1.378832, 1.383162, 36.754555], [1.392681, 1.38846, 44.806984], [4.148939, 1.385511, 28.715592], [4.140832, 1.378838, 36.752763], [4.150465, 1.397884, 44.74985], [1.389, 4.148804, 28.740771], [1.383168, 4.145162, 36.754555], [1.385902, 4.143996, 44.8248], [4.150202, 4.147416, 28.721354], [4.145168, 4.140838, 36.752763], [4.139546, 4.152593, 44.765189], [5.43746, 5.552881, 22.73186], [5.522649, 5.527903, 30.729999], [5.52317, 5.523814, 38.764523], [5.451392, 5.548117, 46.769226], [2.770803, 2.763261, 30.730009], [2.76283, 2.761814, 38.764523], [2.849184, 2.737701, 46.831392], [0.002405, 0.020485, 24.714598], [0.0, 0.0, 32.731931], [0.002462, 0.002357, 40.792304], [2.779322, 2.773595, 24.720652], [2.762, 2.762, 32.731931], [2.762314, 2.764964, 40.752296], [2.736339, 2.757995, -0.033708], [0.008412, 0.005012, 28.725441], [0.0, 0.0, 36.753659], [0.000469, 0.011257, 44.827836], [2.767513, 2.767718, 28.728862], [2.762, 2.762, 36.753659], [2.772187, 2.769655, 44.751485], [2.770896, 5.532714, 26.731623], [2.761977, 5.523997, 34.742795], [2.764803, 5.529682, 42.779306], [0.010497, 2.772889, 26.733508], [2.3e-05, 2.761997, 34.742795], [0.00345, 2.767903, 42.778647], [2.76501, 0.021149, 22.683425], [2.765799, 0.002682, 30.731251], [2.762023, 3e-06, 38.764523], [2.761139, 0.015893, 46.785316], [5.527277, 2.764539, 30.731305], [5.523977, 2.762003, 38.764523], [5.536354, 2.793552, 46.780431]]}}, "run_times": ["r²SCAN relaxation of a strained layer in the DFT code, 4 runs (20 atoms): 23 to 55 s each on 16 vCPUs (AMD EPYC, Intel Xeon).", "r²SCAN bands and permittivity of a strained layer in the DFT code, 2 runs (20 atoms): 67 to 101 s each on 16 vCPUs (AMD EPYC, Intel Xeon).", "r²SCAN, HSE06, dielectric-dependent hybrid and spin–orbit levels of a strained layer in the DFT code, 2 runs (20 atoms): 190 to 206 s each on 16 vCPUs (AMD EPYC, Intel Xeon).", "r²SCAN relaxation of the superlattice (120 atoms): 315 s on 16 vCPUs (Intel Xeon)."]}